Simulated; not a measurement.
{"formula": "Ca4Cu3Am2O8Cl4", "space_group": "I4/mmm", "property": "electric field gradients and quadrupole couplings", "method": {"name": "r²SCAN+U+rVV10 (U = 3 eV on Cu)", "program": "dft", "known_error": "In our tests on 74 crystals, none a known magnet or with a U, 83 quadrupole couplings lay typically 10% from the measured ones, but small ones can be far off, and in four salts with nearly degenerate d orbitals Fe's Mössbauer splittings were mostly 1.6 to 3 times too large."}, "notes": ["The gradients are for atoms at rest. Vzz is the tensor's principal value of largest size. A coupling is the size of eQVzz/h, for the isotope's tabulated quadrupole moment Q (Stone, IAEA, INDC(NDS)-0833, 2021). A site's number counts its element's sites in the structure's order.", "Spin–orbit coupling is left out, which can move the gradients at and beside Am. In our tests it moved some heavy elements' by next to nothing, and Bi's in Bi₂Se₃ by over half.", "The gradients are those of the magnetic state, whose order, uneven filling of the orbitals or slight distortion can give a site a gradient or an asymmetry that the structure's symmetry forbids. Where it makes a site's atoms differ, the largest is given. An NQR line leaves out the hyperfine field of that order, which would split it.", "The remaining notes are on the crystal's structure and ground state.", "Nearly all the compounds of Am from which the hull is built are copies of like elements' compounds, so a missing competing phase is likelier than usual.", "A partly filled 5f shell has several states in r²SCAN, and a calculation can end in one that is up to 0.1 eV per atom above the lowest, with another gap and another ranking of the magnetic orders. In our tests against measurement, r²SCAN bound trivalent americium too weakly, by about 0.8 eV for each Am atom, and tetravalent by 0.4. So it can make americium divalent where it really isn't.", "The ground state's moments on americium are the spins alone, without the orbital moments that spin–orbit coupling brings. In trivalent americium, the usual kind, the orbital moment cancels the spin, so americium may really have no moment.", "r²SCAN puts the filled 5f levels of americium too high and the empty ones too low, which can close a gap.", "r²SCAN+U+rVV10 can choose the wrong magnetic order, or give one to a crystal that really has none."], "caution": "The crystal's structure or ground state is in some doubt; see the notes after the results.", "structure": {"cell": {"a": 3.878, "c": 41.416}, "sites": [["Ca", "4e", 0, 0, 0.1408], ["Ca", "4e", 0, 0, 0.4627], ["Cu", "2a", 0, 0, 0], ["Cu", "4e", 0, 0, 0.3216], ["Am", "4e", 0, 0, 0.2197], ["O", "4c", 0, 0.5, 0], ["O", "4d", 0, 0.5, 0.25], ["O", "8g", 0, 0.5, 0.1778], ["Cl", "4e", 0, 0, 0.0654], ["Cl", "4e", 0, 0, 0.3871]], "relaxed_in": "r²SCAN+U+rVV10 (U = 3 eV on Cu)", "starting_structure": "a guess, made by putting other elements into another crystal's structure, with its cell estimated from like compounds, by learned potentials and a fit to DFT's volumes"}, "values": {"sites": {"Ca1": {"Vzz_1e21_V_per_m2": 0.14, "asymmetry": 0.13, "isotope": "43Ca", "quadrupole_coupling_size_MHz": 0.142, "highest_NQR_line_MHz": 0.03}, "Ca2": {"Vzz_1e21_V_per_m2": 0.22, "asymmetry": 0.05, "isotope": "43Ca", "quadrupole_coupling_size_MHz": 0.22, "highest_NQR_line_MHz": 0.047}, "Cu1": {"Vzz_1e21_V_per_m2": -10.1, "asymmetry": 0.0, "Vzz_axis": "along c", "isotope": "63Cu", "quadrupole_coupling_size_MHz": 53.9, "highest_NQR_line_MHz": 26.9}, "Cu2": {"Vzz_1e21_V_per_m2": -3.19, "asymmetry": 0.03, "Vzz_axis": "along c", "isotope": "63Cu", "quadrupole_coupling_size_MHz": 17.0, "highest_NQR_line_MHz": 8.5}, "Am": {"Vzz_1e21_V_per_m2": null}, "O1": {"Vzz_1e21_V_per_m2": 8.51, "asymmetry": 0.2, "isotope": "17O", "quadrupole_coupling_size_MHz": 5.26, "highest_NQR_line_MHz": 1.57}, "O2": {"Vzz_1e21_V_per_m2": 0.23, "asymmetry": 0.05, "isotope": "17O", "quadrupole_coupling_size_MHz": 0.142, "highest_NQR_line_MHz": 0.043}, "O3": {"Vzz_1e21_V_per_m2": 8.67, "asymmetry": 0.26, "isotope": "17O", "quadrupole_coupling_size_MHz": 5.37, "highest_NQR_line_MHz": 1.59}, "Cl1": {"Vzz_1e21_V_per_m2": -0.01}, "Cl2": {"Vzz_1e21_V_per_m2": -0.01}}}, "ground_state": {"method": "r²SCAN+U+rVV10", "program": "dft", "energy_above_hull_meV_per_atom": 36, "magnetic_order": "antiferromagnetic"}, "notes_on_the_results": {"notes": ["In 10²¹ V/m², Vzz comes out as +3.68 (asymmetry 0.24) at Am. That isn't given as a value, since the f shell may be partly filled, and this calculation can't be relied on for which of its orbitals are filled.", "By Löwdin's projections, Cu1's d orbitals hold 9.33 electrons, and dxy + dx²−y² − (dxz + dyz)/2 − dz² is −0.57, with z along the axis of Vzz; Cu2's d orbitals hold 9.41 electrons, and dxy + dx²−y² − (dxz + dyz)/2 − dz² is −0.45, with z along the axis of Vzz. These counts move charge from anions to cations, so they compare only between sites with like neighbours, and to about 0.03 electron. A positive imbalance makes Vzz more positive, but uneven p orbitals, which aren't counted, often outweigh it.", "At Ca1, Ca2, O1, O2, O3, Cl1 and Cl2, a coarser mesh of k-points may change the gradient by up to a quarter, or by 0.04 × 10²¹ V/m² where it is small.", "At Cl1 the asymmetry comes out as 0.46, and 35Cl's coupling and highest NQR line as 0.014 and 0.007 MHz. Only Vzz is given as a value, and it shows only that the gradient is near zero, since in a metal so small a one may be mostly the k-mesh's noise.", "At Cl2 the asymmetry comes out as 0.33, and 35Cl's coupling and highest NQR line as 0.016 and 0.008 MHz. Only Vzz is given as a value, and it shows only that the gradient is near zero, since in a metal so small a one may be mostly the k-mesh's noise.", "The remaining notes are on the crystal's structure and ground state.", "The crystal's strongest bonds, judged by their lengths, formed layers before its relaxation, and now form a three-dimensional network.", "The lowest calculated mixture of competing phases rests on the fitted energy of Cu, with which that metal's compounds are usually off by 0.1 eV for each of its atoms, and seldom by over 0.3. Alloys and other metal-rich compounds of Cu are left out in r²SCAN+U+rVV10, and one of them might lower the mixture.", "The electrons with a U may settle in several states, and this is the lowest that a search found in this cell.", "The crystal comes out as a metal with its U, which suits insulators: a U favours moments, and an order of charges or orbitals that would open a gap can be missed."]}, "run_times": {"this_property": ["r²SCAN+U+rVV10 single point with electric field gradients, 2 runs (42 atoms, spin-polarised): 12 min (200 k-points) and 13 min (120 k-points) on 16 vCPUs (Intel Xeon).", "r²SCAN+U+rVV10 single point (42 atoms, 200 k-points, spin-polarised): 9.7 min on 16 vCPUs (Intel Xeon).", "Together these used 9.3 vCPU-hours."]}}